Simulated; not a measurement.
{"material": "amorphous Ga₂Hf₂O₇ on GaN", "family": "amorphous insulators on GaN and silicon carbide", "design": {"channel": "GaN", "host": "Hf", "guest": "Ga", "share": 0.5, "nitrogen": 0}, "what": "one cell of amorphous Ga₂Hf₂O₇", "formula": "Ga20Hf20O70", "method": "Quenched from the melt with the learned potential PET-MAD, which also gave the vibrations, and relaxed with its cell in r²SCAN (our DFT code). The gap with vibrations is from one snapshot, so its difference from the gap at rest is noisy. A gap is at Γ. It passes over one filled level for every 20 anions, and up to as many empty ones that are spread over fewer than ten atoms. The optical permittivity is from r²SCAN in VASP.", "check_against_measurements": {"summary": "Barriers for holes were compared with 18 photoemission values from three groups, mostly of simple oxides on GaN. A change of insulator within one group's values was 0.63 eV off, against 1.03 eV for predicting no change, but among the metal oxides alone it was hardly better than predicting no change. Barriers for electrons failed the same check (1.6 eV off, no better than no change), and oxynitrides, the interface's own dipole and the other properties are unchecked.", "properties": {"barrier for holes": {"bar": "missed, with an error in a change of 0.63 eV, where 0.5 was allowed and predicting no change gives 1.03", "least_change_taken_as_resolved": "0.65 eV"}}, "failed": {"barrier for electrons": "an error in a change of 1.63 eV, against a bar of 0.50 and 1.60 for predicting no change"}}, "known_limit": "Against 12 measured cases on GaN and SiC, ten of this method's conduction edges were within about 0.8 eV, as often high as low. MgO's was about 3 eV too low, and that of an oxide of Al and Ti 1.5 eV too high. So a change in the barrier for electrons between insulators was no better than predicting none.", "caveats": ["By our own rule, a cell is partly crystallised if its cations' strongest Bragg peak is over half a perfect crystal's. Glassy ones have 0.15 to 0.4 of it, and some lie between.", "The hybrid's gaps of these glasses can miss those of real films by about 2 eV either way. Silica's is 9.9 eV against a measured 8.9 (Afanas'ev and Stesmans, 2000), and MgO's barriers on GaN are 2.3 eV for holes and 0.1 for electrons, against a measured 1.2 and 2.8 (Supardan and colleagues, 2019)."], "quench_ps": 14.4, "partly_crystallised": false, "density_g_cm3": 7.409, "optical_permittivity_zz": 3.861, "gap_ev": {"r2scan": 3.771, "hse06": 4.875, "dielectric_dependent_pbe0": 5.707, "dielectric_dependent_pbe0_with_vibrations": 5.533}, "cations": {"Ga": {"anions_around": 4.55, "median_bond_angstrom": 1.894}, "Hf": {"anions_around": 6.4, "median_bond_angstrom": 2.106}}, "largest_force_left_ev_angstrom": 0.04, "structure_from_learned_potential": {"lattice_angstrom": [[11.133, 0.0, 0.0], [0.0, 11.133, 0.0], [0.0, 0.0, 11.133]], "sites_fractional": [["O", 0.4809, 0.0842, 0.3339], ["Ga", 0.9417, 0.959, 0.6049], ["O", 0.5215, 0.7701, 0.6738], ["O", 0.8814, 0.9714, 0.1327], ["Ga", 0.1517, 0.5901, 0.2683], ["O", 0.2678, 0.4447, 0.5601], ["Ga", 0.312, 0.7131, 0.4639], ["O", 0.6333, 0.9235, 0.5392], ["O", 0.9221, 0.319, 0.8117], ["Hf", 0.0968, 0.8935, 0.3482], ["O", 0.4176, 0.0378, 0.5934], ["Hf", 0.6197, 0.6527, 0.7785], ["O", 0.2174, 0.012, 0.9859], ["Hf", 0.5922, 0.7351, 0.499], ["O", 0.7336, 0.7525, 0.3859], ["O", 0.7187, 0.6492, 0.6118], ["O", 0.7366, 0.823, 0.8098], ["Hf", 0.528, 0.9531, 0.6924], ["Ga", 0.172, 0.1611, 0.3405], ["O", 0.9147, 0.7026, 0.9011], ["O", 0.5314, 0.4055, 0.9972], ["Ga", 0.7212, 0.0534, 0.4899], ["Ga", 0.3858, 0.9927, 0.4404], ["O", 0.7763, 0.5355, 0.8136], ["Hf", 0.0469, 0.0471, 0.0716], ["O", 0.4264, 0.8301, 0.4421], ["O", 0.2336, 0.9544, 0.7386], ["O", 0.4571, 0.3231, 0.6965], ["Ga", 0.596, 0.2475, 0.6517], ["Hf", 0.8743, 0.6722, 0.4726], ["O", 0.4819, 0.5366, 0.7474], ["O", 0.3785, 0.8, 0.08], ["Hf", 0.4915, 0.5055, 0.3151], ["O", 0.9473, 0.7811, 0.3315], ["O", 0.3085, 0.2042, 0.4535], ["Hf", 0.7958, 0.8564, 0.2483], ["O", 0.7643, 0.0316, 0.3284], ["Hf", 0.1016, 0.3407, 0.0761], ["O", 0.8587, 0.301, 0.3455], ["Hf", 0.6024, 0.0607, 0.2011], ["O", 0.173, 0.6574, 0.1062], ["Ga", 0.8649, 0.2092, 0.9244], ["Hf", 0.2655, 0.1006, 0.8371], ["O", 0.5121, 0.3853, 0.4724], ["O", 0.8619, 0.4785, 0.4871], ["O", 0.6097, 0.883, 0.2383], ["O", 0.5217, 0.6331, 0.1823], ["Hf", 0.2025, 0.8287, 0.0262], ["Hf", 0.8563, 0.8745, 0.956], ["O", 0.2009, 0.2, 0.1791], ["O", 0.9765, 0.8813, 0.7534], ["O", 0.4912, 0.1733, 0.1005], ["O", 0.633, 0.3914, 0.2619], ["Ga", 0.871, 0.1588, 0.2533], ["O", 0.6442, 0.5566, 0.4129], ["O", 0.1773, 0.7277, 0.8639], ["O", 0.9548, 0.2211, 0.0926], ["O", 0.3174, 0.5586, 0.2648], ["O", 0.7249, 0.189, 0.1716], ["O", 0.0832, 0.9005, 0.5365], ["O", 0.031, 0.8793, 0.9874], ["O", 0.2165, 0.685, 0.6004], ["O", 0.4395, 0.6057, 0.482], ["Ga", 0.4608, 0.2391, 0.4024], ["O", 0.3933, 0.2218, 0.8923], ["O", 0.0416, 0.4822, 0.9662], ["Ga", 0.8802, 0.5523, 0.9529], ["Hf", 0.1418, 0.8183, 0.7073], ["Ga", 0.9944, 0.3978, 0.3794], ["O", 0.618, 0.1117, 0.7449], ["O", 0.0453, 0.4102, 0.6463], ["O", 0.1867, 0.2111, 0.7026], ["O", 0.1231, 0.2171, 0.9276], ["O", 0.76, 0.7782, 0.0885], ["O", 0.2774, 0.3727, 0.0429], ["Ga", 0.1822, 0.5713, 0.9241], ["Hf", 0.7093, 0.3863, 0.4321], ["Ga", 0.3564, 0.2642, 0.1379], ["Hf", 0.547, 0.1232, 0.924], ["O", 0.3467, 0.5727, 0.962], ["O", 0.0953, 0.2782, 0.4373], ["O", 0.7023, 0.2335, 0.9412], ["O", 0.6043, 0.9802, 0.0288], ["O", 0.6271, 0.1975, 0.4868], ["O", 0.1943, 0.7407, 0.3514], ["O", 0.4372, 0.9992, 0.8474], ["O", 0.86, 0.8185, 0.5707], ["O", 0.8063, 0.4607, 0.0615], ["Ga", 0.1274, 0.5422, 0.5821], ["Ga", 0.3589, 0.6294, 0.1156], ["Ga", 0.2131, 0.2871, 0.5593], ["Hf", 0.5645, 0.7889, 0.0825], ["O", 0.0211, 0.0795, 0.2868], ["O", 0.5751, 0.6916, 0.9395], ["O", 0.9106, 0.055, 0.921], ["O", 0.8573, 0.0886, 0.5719], ["O", 0.1365, 0.911, 0.1742], ["O", 0.7193, 0.3583, 0.6245], ["Ga", 0.4301, 0.4661, 0.6012], ["Ga", 0.0975, 0.3259, 0.7923], ["O", 0.0599, 0.5584, 0.4228], ["O", 0.2205, 0.4445, 0.8141], ["Ga", 0.8661, 0.7464, 0.731], ["Hf", 0.8642, 0.4484, 0.6817], ["Hf", 0.6732, 0.353, 0.0878], ["Hf", 0.401, 0.413, 0.8762], ["O", 0.2366, 0.0068, 0.3742], ["O", 0.0688, 0.4415, 0.2283], ["O", 0.4111, 0.3373, 0.2733], ["O", 0.9612, 0.6246, 0.6495]]}, "structure_after_r2scan": {"lattice_angstrom": [[10.997, 0.156, 0.089], [0.156, 11.023, 0.278], [0.089, 0.278, 11.258]], "sites_fractional": [["O", 0.4885, 0.0783, 0.3542], ["Ga", 0.9426, 0.9539, 0.5843], ["O", 0.5401, 0.7658, 0.6842], ["O", 0.8744, 0.9751, 0.128], ["Ga", 0.1532, 0.5995, 0.2709], ["O", 0.2707, 0.4398, 0.5588], ["Ga", 0.3167, 0.7264, 0.4679], ["O", 0.6333, 0.9275, 0.5393], ["O", 0.9024, 0.3063, 0.7804], ["Hf", 0.1095, 0.9028, 0.3231], ["O", 0.4461, 0.0548, 0.631], ["Hf", 0.6082, 0.6224, 0.7865], ["O", 0.2034, 0.0048, 0.9178], ["Hf", 0.6055, 0.7308, 0.5046], ["O", 0.7593, 0.7492, 0.3968], ["O", 0.7141, 0.6259, 0.6294], ["O", 0.7393, 0.8789, 0.802], ["Hf", 0.5835, 0.9364, 0.7134], ["Ga", 0.164, 0.1552, 0.3602], ["O", 0.8823, 0.7091, 0.8942], ["O", 0.5214, 0.396, 0.9984], ["Ga", 0.7225, 0.0554, 0.485], ["Ga", 0.3884, 0.0044, 0.4829], ["O", 0.771, 0.5172, 0.8252], ["Hf", 0.0284, 0.0655, 0.0227], ["O", 0.433, 0.8398, 0.4708], ["O", 0.2482, 0.942, 0.6752], ["O", 0.4581, 0.3199, 0.6976], ["Ga", 0.5975, 0.2465, 0.6461], ["Hf", 0.9181, 0.697, 0.4732], ["O", 0.4632, 0.5306, 0.7512], ["O", 0.3756, 0.8036, 0.062], ["Hf", 0.488, 0.5101, 0.315], ["O", 0.9676, 0.7816, 0.3081], ["O", 0.3176, 0.1934, 0.4714], ["Hf", 0.8012, 0.8499, 0.2456], ["O", 0.766, 0.0217, 0.3302], ["Hf", 0.0897, 0.3396, 0.0937], ["O", 0.8608, 0.3035, 0.3542], ["Hf", 0.5998, 0.0537, 0.2144], ["O", 0.1687, 0.6747, 0.1122], ["Ga", 0.802, 0.1874, 0.8352], ["Hf", 0.3085, 0.0713, 0.7809], ["O", 0.5125, 0.3884, 0.4712], ["O", 0.8676, 0.4988, 0.4773], ["O", 0.6083, 0.8711, 0.2431], ["O", 0.5154, 0.6319, 0.1721], ["Hf", 0.1929, 0.8389, 0.0155], ["Hf", 0.8369, 0.8817, 0.9648], ["O", 0.2009, 0.217, 0.2094], ["O", 0.9861, 0.8911, 0.7368], ["O", 0.4746, 0.1518, 0.108], ["O", 0.6398, 0.4088, 0.2611], ["Ga", 0.8746, 0.1562, 0.2686], ["O", 0.6387, 0.5705, 0.4073], ["O", 0.1725, 0.7309, 0.8597], ["O", 0.9713, 0.2034, 0.1364], ["O", 0.314, 0.5454, 0.2534], ["O", 0.7159, 0.1919, 0.1881], ["O", 0.0581, 0.849, 0.5118], ["O", 0.0148, 0.8772, 0.9818], ["O", 0.2262, 0.6768, 0.6035], ["O", 0.4391, 0.6083, 0.4833], ["Ga", 0.4681, 0.2383, 0.4077], ["O", 0.387, 0.205, 0.8847], ["O", 0.0359, 0.4922, 0.9733], ["Ga", 0.873, 0.5516, 0.9537], ["Hf", 0.1448, 0.8095, 0.6964], ["Ga", 0.9941, 0.4062, 0.3846], ["O", 0.6571, 0.1271, 0.7569], ["O", 0.0413, 0.4132, 0.6493], ["O", 0.1887, 0.206, 0.7092], ["O", 0.0804, 0.2327, 0.9431], ["O", 0.7612, 0.7682, 0.0966], ["O", 0.2683, 0.3558, 0.0388], ["Ga", 0.1753, 0.5689, 0.9147], ["Hf", 0.7141, 0.4003, 0.4285], ["Ga", 0.3527, 0.2639, 0.1516], ["Hf", 0.5435, 0.1211, 0.9391], ["O", 0.3365, 0.5648, 0.9617], ["O", 0.0976, 0.283, 0.4478], ["O", 0.6899, 0.2309, 0.951], ["O", 0.6207, 0.9765, 0.036], ["O", 0.632, 0.2018, 0.4863], ["O", 0.2183, 0.7484, 0.3397], ["O", 0.4676, 0.9838, 0.85], ["O", 0.8381, 0.8213, 0.5807], ["O", 0.8076, 0.4552, 0.068], ["Ga", 0.1338, 0.5399, 0.5886], ["Ga", 0.3502, 0.6308, 0.1067], ["Ga", 0.2148, 0.2855, 0.5644], ["Hf", 0.5634, 0.7882, 0.0814], ["O", 0.0141, 0.0679, 0.3419], ["O", 0.5934, 0.7072, 0.9321], ["O", 0.8874, 0.062, 0.9065], ["O", 0.8563, 0.0903, 0.5682], ["O", 0.1409, 0.9515, 0.1495], ["O", 0.7165, 0.3662, 0.617], ["Ga", 0.4295, 0.4661, 0.6002], ["Ga", 0.0846, 0.3158, 0.7939], ["O", 0.0754, 0.5684, 0.4288], ["O", 0.2097, 0.439, 0.8126], ["Ga", 0.8648, 0.7651, 0.7361], ["Hf", 0.8553, 0.4638, 0.6728], ["Hf", 0.6716, 0.3517, 0.0927], ["Hf", 0.387, 0.3962, 0.8801], ["O", 0.2398, 0.9997, 0.3983], ["O", 0.0599, 0.4561, 0.2342], ["O", 0.4273, 0.3329, 0.2726], ["O", 0.9705, 0.6352, 0.6549]]}, "run_times": ["r²SCAN and HSE06 on the channel's crystal in our DFT code (4 atoms): 11 s on 16 vCPUs (Intel Xeon).", "melt, quench and vibrations of the glass with PET-MAD, 6 runs (110 atoms): 1,076 to 1,685 s each on 4 vCPUs (Intel Xeon).", "r²SCAN relaxation of the glass in our DFT code, 6 runs (110 atoms): 216 to 539 s each on 16 vCPUs (AMD EPYC).", "levels of the glass in our DFT code, once with HSE06 and twice with dielectric-dependent PBE0, 6 runs (110 atoms): 463 to 854 s each on 16 vCPUs (AMD EPYC, Intel Xeon).", "melt and quench of the insulator on the channel with PET-MAD, 10 runs (287 atoms): 1,019 to 2,301 s each on 16 vCPUs (AMD EPYC).", "r²SCAN relaxation of the stack in our DFT code, 10 runs (377 atoms): 368 to 725 s each on 16 vCPUs (AMD EPYC, Intel Xeon)."]}